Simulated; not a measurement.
{"formula": "Cs2NbF6", "space_group": "Cmcm", "property": "relaxed structure and formation energy", "method": {"name": "r²SCAN", "program": "dft", "known_error": "On oxides and halides in our tests, it missed measured formation enthalpies by 0.07 eV per atom and volumes by 1% on average. Its competing phases and elements may have used any of our builds. Put on one zero, their energies agreed within 0.13 meV per atom in nine of ten, but about one magnetic run in fifty ended in another state."}, "notes": ["A learned potential took the relaxation's first steps, and DFT finished it. No distortion of lower symmetry was looked for, except any that an order of spins or orbitals brings, so the crystal may be unstable against one.", "The hull is built from a list of measured and predicted phases of these elements, in the same method. Most of those were relaxed by a learned potential and then loosely by DFT, which in a few left the potential's cell as it was.", "In our tests the cohesive energies of 22 transition metals missed by 0.4 eV per atom on average, and a compound carries its elements' errors in proportion.", "A label such as Cs1 counts that element's sites, in the structure's order.", "The formation energy is relative to bcc Cs, bcc Nb and F₂ molecules.", "r²SCAN can choose the wrong magnetic order, or give one to a crystal that really has none."], "caution": "Some of these results are doubtful; see the notes after them.", "values": {"formation_energy_eV_per_atom": -3.277, "energy_above_hull_meV_per_atom": 0, "cohesive_energy_eV_per_atom": 4.73, "band_gap_eV": 0.83, "gap_is_direct": true, "least_direct_gap_eV": 0.83, "density_g_per_cm3": 4.51, "volume_Å3_per_atom": 19.32, "magnetic_order": "ferromagnetic", "kind_of_order_is_decided_in_this_method": false, "net_moment_μB_per_formula_unit": 1.0, "dimensions_of_bonding": 3, "is_polar": false, "nearest_neighbours_Å": {"Nb–F": 1.91, "Cs–F": 3.06}, "neighbours": {"Cs1": "11 F (5 at 3.06, 2 at 3.25 and 4 at 3.28 Å)", "Cs2": "13 F (11 at 3.14 to 3.24 and 2 at 3.67 Å)", "Nb": "6 F (1 at 1.91, 1 at 1.95 and 4 at 2.02 Å) [NbF₆ octahedron, angles 85 to 95°]", "F1": "1 Nb at 1.95 Å and 5 Cs (1 at 3.06, 2 at 3.24 and 2 at 3.67 Å)", "F2": "1 Nb at 1.91 Å and 3 Cs (1 at 3.14 and 2 at 3.25 Å)", "F3": "1 Nb at 2.02 Å and 4 Cs at 3.06 to 3.28 Å"}, "shortest_distances_of_other_pairs_Å": {"Cs–Cs": 3.92, "Cs–Nb": 3.97}, "lowest_mixture_of_other_formulas": [{"formula": "Cs3NbF8", "space_group": "P6_3mc", "share_of_atoms": 0.533, "formation_energy_eV_per_atom": -3.311, "structure_is_by_analogy": true}, {"formula": "Cs2NbF7", "space_group": "P2_1/c", "share_of_atoms": 0.444, "formation_energy_eV_per_atom": -3.379, "structure_is_by_analogy": true}, {"formula": "Nb", "share_of_atoms": 0.022}], "energy_above_that_mixture_meV_per_atom": -9}, "measured": ["Measured on Cs2NbF6 (P-3m1): volume 19.50 Å³/atom (293 K, diffraction)."], "structure": {"cell": {"a": 6.434, "b": 14.754, "c": 7.327}, "sites": [["Cs", "4c", 0, 0.047, 0.25], ["Cs", "4c", 0, 0.7296, 0.25], ["Nb", "4c", 0, 0.3871, 0.25], ["F", "4c", 0, 0.2546, 0.25], ["F", "4c", 0, 0.5167, 0.25], ["F", "16h", 0.2308, 0.3821, 0.0636]], "relaxed_in": "r²SCAN", "before_relaxation": {"source": "a guess, made by putting other elements into another crystal's structure, and relaxing or resizing it with learned potentials", "space_group": "Cmcm", "cell": {"a": 6.281, "b": 14.849, "c": 7.431}, "sites": [["Cs", "4c", 0, 0.0468, 0.25], ["Cs", "4c", 0, 0.7269, 0.25], ["Nb", "4c", 0, 0.3874, 0.25], ["F", "4c", 0, 0.2528, 0.25], ["F", "4c", 0, 0.5185, 0.25], ["F", "16h", 0.2313, 0.3832, 0.0658]]}}, "notes_on_the_results": {"notes": ["Another state ties with parallel spins, which are shown by convention.", "The lowest orders that were compared lie within 1 meV per magnetic atom of each other, so in this method the crystal would order only below about 10 K, if at all, unless other pairs of spins couple more strongly.", "Another structure of this formula, one from the Materials Project in space group P-3m1, lies 2 meV per atom below the crystal, which counts as a tie, and has nearly the same volume.", "The relaxed crystal is itself among the listed phases, one built by analogy with a form of Cs₂VF₆.", "The magnetic order is undecided, since the lowest states are too close to rank with confidence.", "The gap depends on the order: in r²SCAN and on the same k-points, another state, with opposed spins and no net moment, has a gap that is 0.06 eV wider.", "The band gap is direct, at the zone-boundary point k = (0.5, 0.5, 0). Both edges of the gap belong to the majority spin. Here k is in the reciprocal axes of the conventional cell.", "Without a U, the gap in r²SCAN of a compound with moments on an open d shell can be several times too narrow."]}, "run_times": {"relaxation_and_ground_state": ["The learned potential PET-MAD, first guess at the structure, which DFT may not use (18 atoms): 11 s on 4 vCPUs (AMD EPYC).", "r²SCAN single point, 6 runs (18 atoms): from 5 s (36 k-points, light settings) to 10 s (36 k-points, spin-polarised, light settings) on 4 vCPUs (AMD EPYC), summing to 47 s.", "r²SCAN single point, 10 runs (spin-polarised): from 6 s (36 atoms, 18 k-points, light settings) to 16 s (36 atoms, 72 k-points) on 16 vCPUs (AMD EPYC), summing to 82 s.", "r²SCAN relaxation (18 atoms, 48 k-points, spin-polarised, 6 steps): 9 s on 16 vCPUs (AMD EPYC).", "r²SCAN single point with band energies, 2 runs (18 atoms, 144 k-points, spin-polarised): 10 s (bands at 34 k-points) and 13 s (bands at 83 k-points) on 16 vCPUs (AMD EPYC).", "Together these used 34 vCPU-minutes."]}}